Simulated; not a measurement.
{"title": "I• breaking the last Si–Si back bond of (*Si)SiI₃, on Si(111), with one H on each top Si atom (after 2 HI)", "sort": "a radical's attack on the last back bond", "process": "chemical etching, by neutral molecules or atoms in a vacuum, with no ions, light or solvent", "equation": "(*Si)SiI₃ + I(g) → *Si• + SiI₄(g)", "notation": "A star marks an atom that is bound to the rest of the solid, a dot a dangling bond, and (g) one molecule or atom in the gas.", "surface": "Si(111), with one H on each top Si atom. On the reacting Si atom, I took the place of H. The surface had already been through (*Si)₃SiI + HI(g) → (*Si)₂SiI₂ + *SiH. Then came (*Si)₂SiI₂ + HI(g) → (*Si)SiI₃ + *SiH. Each earlier step gave the lowest such product that a search found, whatever its barrier.", "molecules": ["I, iodine atom"], "series": [{"series": "A radical breaks one of a surface atom's bonds (the etchant: I; the atom's end groups: I₃; the atom's bonds to the solid: 1; the atom that the radical attacks: the reacting one; the earlier steps: 2 × HI; the kind of bond: one to the solid)", "what_changes": "the surface and its site", "here": "Si(111), with one H on each top Si atom; site 1; (*Si)SiI₃; bond to *Si (a back bond)"}, {"series": "A radical breaks one of a surface atom's bonds (the etchant: I; the surface: Si(111), with one H on each top Si atom; the site: 1; the atom's end groups at first: I; the atom that the radical attacks: the reacting one; the kind of bond: one to the solid; the earlier steps' gas: HI)", "what_changes": "the number of earlier steps on that atom", "here": "2, (*Si)SiI₃, bond to *Si (a back bond)"}, {"series": "A radical breaks one of a surface atom's bonds (the etchant: X; the surface: Si(111), with one H on each top Si atom; the site: 1; the bond: to *Si (a back bond); the atom's end groups: X₃; the atom's bonds to the solid: 1; the atom that the radical attacks: the reacting one; the earlier steps: 2 × HX)", "what_changes": "the halogen X", "here": "I"}], "method": {"slab": "The slab was cut from the bulk crystal, with 3 bilayers and an H-capped back. The lowest bilayer and its H are held. For this record DFT relaxed all but the 27 held atoms of the slab's 76 (Si₅₄H₁₉I₃), in a periodic cell of 11.53 by 11.53 Å at 120° (1.15 nm²) that is 27.5 Å high.", "dft": "Plane-wave PAW DFT, with a cutoff of 510 eV (around which the plane waves fade out), a 2×2 mesh of k-points shifted from Γ by 0.5 and 0.5 of a step, Gaussian smearing of 0.01 eV and a dipole correction. Each gas is one molecule in a box, at the same cutoff. Structures were converged on r²SCAN+rVV10's own forces, to 0.03 eV/Å unless a doubt says otherwise, by our optimiser, in which a learned potential only chooses the next point. Each energy is then a single point with a search for lower electronic states, magnetic ones included. The values in HSE06-D3(BJ), rev-vdW-DF2 and RPBE are such single points on r²SCAN+rVV10's structures, and not those methods' own minima or saddles. RPBE has no dispersion term, so can put a state that dispersion binds, as it does a large adsorbed molecule, far too high.", "search": "Paths were searched with the potential PET-MAD (PET-MAD-S 1.6, learned from r²SCAN without spin), with D3(BJ) added. From 1 choice of reacting atoms it relaxed 80 poses with the bonds half made, tried to climb from 1 of them to saddles, and drove the bonds from 26 other starts, and found 0 paths. The lowest paths, if any, were then tried in DFT. Each saddle has a negative curvature in DFT, and was followed down on both sides. A lower path, or another reaction altogether, may exist. Any barrier between the gas and the path's start wasn't searched for in DFT. Beside those counts, a second search from 21 new starts, with another learned potential, offered DFT one further path. Paths that begin after some other reaction were refused. The lowest product was also sought by a second search, from new starts. DFT also relaxed an adsorbed form that an earlier search had met on this surface, for this step or another. That gave the adsorbed complex, in which the gas lies 6.4 Å from the nearest of the surface's reacting atoms. The searches for paths gave DFT none of this step. In a further try DFT led the etchant to the bond along 4 open lines, which PET-MAD had helped to choose. On a line, one of the etchant's atoms was held near points 0.2 Å apart while the rest relaxed roughly, and was then let go. Saddles were sought freely from the humps of any line that ended as asked. Of 4 starts, 2 gave the step's new bonds with no other change, and 2 took the etchant to another atom or bond. The path that is given came from that try.", "clusters": "A value “on a cluster” is the slab's in HSE06-D3(BJ), plus the named method's less HSE06-D3(BJ)'s on H13I4Si8, which is cut from each structure around the reacting atoms, with H on its 10 cut bonds. A gas is its own cluster. Those runs are the DFT code's, all-electron and scalar-relativistic, with the functionals in x2c-TZVPPall with added diffuse functions, and with no counterpoise correction. Whatever the cluster leaves out, such as most of a molecule's binding by dispersion, stays the hybrid's. As a test of the cut, the change from r²SCAN+rVV10 to HSE06-D3(BJ) in the barrier differs by 0.06 eV between cluster and slab, or 5% of that value.", "zero_point_terms": "They are harmonic, from the vibrations of 12 atoms at and around the reacting bonds, with all the others held.", "warnings": "The optimiser's points go through the program's interface for dynamics, which can warn of a trajectory's energy whenever the search jumps to an unrelated structure. A real change of electronic state at a given structure shows against its single point, and is then listed as a doubt."}, "known_errors": ["For five abstractions of H from silanes and germane by H or Br atoms in the gas, whose measured activation energies are 0.03 to 0.22 eV, r²SCAN+rVV10 and HSE06-D3(BJ) gave no barrier, and CCSD(T) on r²SCAN+rVV10's paths was 67% too low, so all missed our mark. The highest step of one atom's removal didn't predict the measured activation energies of eight whole etches of Si and SiO₂, and missed our mark. Three of those, all by halogens or their atoms, had a stage for which no path to a stable product was found, and the other five were off by 0.8 eV on average (about 80%).", "In a random 44 steps with a whole barrier, a harder search from another seed moved that by a mean 0.04 eV (3%), and lowered no highest saddle by over 0.05 eV, but in two it found only a barrier 0.3 or 0.5 eV (5 or 48%) higher. Of eight with a partial or stray path, it lowered one by 1.05 eV (75% of those barriers' mean). Of 11 with no barrier, it gave a saddle in one. ", "Energies are electronic ones, extrapolated to no smearing, with no zero-point, thermal or entropy terms and no spin–orbit coupling. They hold for this slab and coverage, and the slab's size wasn't varied for this case.", "A surface that earlier steps prepared may not be in its lowest form. ", "The earlier steps leave the group in a pit, where its neighbours' new atoms can press on it, and its leaving relieves that strain. ", "A radical's barrier depends on the side from which it comes, and even a harder search can miss the best side. "], "doubts": ["Semilocal DFT spreads an unpaired electron too widely, which usually lowers a radical's barriers, and can remove them.", "Spin–orbit coupling is left out. It lowers a free halogen atom more than a bound one, so energies from the gas are too low, slightly for Cl and most for I.", "Some of these results are doubtful; see the notes after them."], "reacting_bonds": {"mechanism_searched": "The radical binds to the reacting Si atom, and the bond parts. An attack on the bond's other atom is another step.", "site_and_mechanism": "directly", "bonds_to_form": ["Si46–I77"], "bonds_to_break": ["Si46–Si45"]}, "outcome": "One saddle was found on the path. In the adsorbed complex I77 is partly bonded to H70, at 2.07 Å. That counts as adsorption, since Si53–H70 only stretches from 1.49 to 1.60 Å. A free etchant may well be drawn to another atom first.", "values": [{"quantity": "barrier", "definition": "The energy of the saddle less that of the adsorbed complex. The path itself starts 0.18 eV above the latter, and no barrier between those two was calculated.", "eV": {"r²SCAN+rVV10": 1.17, "HSE06-D3(BJ)": 1.31, "rev-vdW-DF2": 1.01, "RPBE": 0.98, "ωB97M-V on a cluster": 1.45}, "agreement": "The slab's 3 methods with dispersion span 0.30 eV, or 26% of r²SCAN+rVV10's value.", "zero_point_term_to_add_eV": {"r²SCAN+rVV10": 0.04}}, {"quantity": "saddle's energy from the gas", "definition": "The energy of the saddle less that of the reactants apart. It's negative where the saddle lies below the gas's level.", "eV": {"r²SCAN+rVV10": 0.56, "HSE06-D3(BJ)": 0.63, "rev-vdW-DF2": 0.32, "RPBE": 0.8, "ωB97M-V on a cluster": 1.03}, "agreement": "The slab's 3 methods with dispersion agree on the sign, and span 0.31 eV, or 55% of r²SCAN+rVV10's value. RPBE, without dispersion, has the same sign as r²SCAN+rVV10.", "zero_point_term_to_add_eV": {"r²SCAN+rVV10": -0.01}}, {"quantity": "reverse barrier", "definition": "The energy of the saddle less that of the path's end.", "eV": {"r²SCAN+rVV10": 2.58, "HSE06-D3(BJ)": 2.54, "rev-vdW-DF2": 2.22, "RPBE": 3.01, "ωB97M-V on a cluster": 2.77}, "agreement": "The slab's 3 methods with dispersion span 0.36 eV, or 14% of r²SCAN+rVV10's value.", "zero_point_term_to_add_eV": {"r²SCAN+rVV10": -0.02}}, {"quantity": "adsorption energy", "definition": "The energy of the adsorbed complex less that of the reactants apart. It's negative where the gas binds, before it reacts. Only places near the reacting sites were searched.", "eV": {"r²SCAN+rVV10": -0.61, "HSE06-D3(BJ)": -0.68, "rev-vdW-DF2": -0.69, "RPBE": -0.18, "ωB97M-V on a cluster": -0.43}, "agreement": "The slab's 3 methods with dispersion agree on the sign, and span 0.08 eV, or 13% of r²SCAN+rVV10's value. RPBE, without dispersion, has the same sign as r²SCAN+rVV10.", "zero_point_term_to_add_eV": {"r²SCAN+rVV10": -0.05}}, {"quantity": "reaction energy", "definition": "The energy of the products apart less that of the reactants apart. It's negative where the step releases energy. The surface after was relaxed from this path's end, and may not be in its lowest form.", "eV": {"r²SCAN+rVV10": -1.58, "HSE06-D3(BJ)": -1.15, "rev-vdW-DF2": -1.44, "RPBE": -2.53, "ωB97M-V on a cluster": -1.08}, "agreement": "The slab's 3 methods with dispersion agree on the sign, and span 0.43 eV, or 27% of r²SCAN+rVV10's value. RPBE, without dispersion, has the same sign as r²SCAN+rVV10.", "zero_point_term_to_add_eV": {"r²SCAN+rVV10": 0.0}}, {"quantity": "reaction energy before anything leaves", "definition": "The energy of the path's end less that of the reactants apart.", "eV": {"r²SCAN+rVV10": -2.02, "HSE06-D3(BJ)": -1.9, "rev-vdW-DF2": -1.9, "RPBE": -2.21, "ωB97M-V on a cluster": -1.74}, "agreement": "The slab's 3 methods with dispersion agree on the sign, and span 0.12 eV, or 6% of r²SCAN+rVV10's value. RPBE, without dispersion, has the same sign as r²SCAN+rVV10.", "zero_point_term_to_add_eV": {"r²SCAN+rVV10": 0.01}}, {"quantity": "desorption energy of what leaves", "definition": "The energy of the products apart less that of the path's end. It includes the surface's relaxation afterwards, and no barrier to it was searched for.", "eV": {"r²SCAN+rVV10": 0.43, "HSE06-D3(BJ)": 0.75, "rev-vdW-DF2": 0.46, "RPBE": -0.32, "ωB97M-V on a cluster": 0.66}, "agreement": "The slab's 3 methods with dispersion agree on the sign, and span 0.32 eV, or 74% of r²SCAN+rVV10's value. RPBE, without dispersion, has the opposite sign to r²SCAN+rVV10.", "zero_point_term_to_add_eV": {"r²SCAN+rVV10": -0.01}}], "notes": ["A separate search over sites and conformers found no product of this equation alone that lies more than 0.05 eV below this path's.", "HSE06-D3(BJ)'s values, and those on a cluster that build on them, are less sure, since the program warned of the saddle (dispersion reference change).", "D3's coefficients for Si switch near these structures, by a step of about 0.05 eV for each such atom, so HSE06-D3(BJ)'s values, and any that build on them, are less sure.", "rev-vdW-DF2's values are less sure, since the program warned of the path's end and the surface after the step (changed spin)."], "states": {"about": "All of these are r²SCAN+rVV10's, unless a key names another method. An atom's number is its place in the cell, and a bonded neighbour is any atom within about 1.3 times the sum of the covalent radii, which at a saddle can be a mere contact. Energies count from the surface before the step, with any arriving gas far away. An imaginary wavenumber is from DFT's curvature along a direction that the optimiser's model gave, so its size is a lower limit. Stiff vibrations are the harmonic ones above 1300 cm⁻¹, of the atoms around the reacting bonds alone. Bader's charges are left out where their basins were doubtful, and on a slab with covalent bonds between like atoms, where their signs can mislead. Löwdin's are on another scale, and are too positive by the electrons that their orbitals miss, as their mean shows. Atoms' moments are Hirshfeld's. A slab's gap and edges are those of the whole thin slab at its k-points, surface states and underside included, so they aren't the material's own. Those points omit Γ, so they can overstate even the slab's gap, and serve only to compare states. Where a molecule has no bound empty level, its LUMO is a state of its box. The dipole is the whole cell's, and is positive where its positive end is on top.", "in_order": [{"state": "the surface before the step", "is": "a minimum", "lengths_Å": {"Si46–Si45": 2.48}, "stiff_vibrations_per_cm": [2123, 2186, 2188], "bonded_neighbours_Å": {"Si45": "Si54 2.35, Si48 2.35, Si46 2.48, Si30 2.54", "Si46": "I75 2.46, I73 2.46, I72 2.50, Si45 2.48"}, "loewdin_charges_e": {"Si45": 0.03, "Si46": 0.37, "mean of all atoms": 0.04}, "gap_eV": {"r²SCAN+rVV10": 1.38, "HSE06-D3(BJ)": 1.82}, "band_edges_from_the_vacuum_eV": {"r²SCAN+rVV10": {"highest_filled": -5.38, "lowest_empty": -4.0}, "HSE06-D3(BJ)": {"highest_filled": -5.64, "lowest_empty": -3.82}}, "dipole_e_Å": -0.2}, {"state": "the arriving gas", "is": "an atom of I", "bonded_neighbours_Å": {"I77": "none"}, "loewdin_charges_e": {"I77": 0.01, "mean of all atoms": 0.01}, "moments_muB": {"molecule": 1.0, "I77": 1.0}}, {"state": "the adsorbed complex", "is": "a minimum off the path, the lowest that was found with the gas whole, which may lie at another site", "energy_eV": -0.61, "lengths_Å": {"I77–H70": 2.07, "I77–Si53": 3.63}, "stiff_vibrations_per_cm": [1332, 2191, 2192], "bonded_neighbours_Å": {"Si53": "H70 1.60, Si40 2.33, Si44 2.34, Si41 2.34", "H70": "Si53 1.60, I77 2.07", "I77": "H70 2.07"}, "loewdin_charges_e": {"Si53": 0.17, "H70": -0.04, "I77": -0.16, "mean of all atoms": 0.04}, "moments_muB": {"cell": 1.0, "I77": 0.58, "Si53": 0.17}, "gap_eV": {"r²SCAN+rVV10": 0.28, "HSE06-D3(BJ)": 0.71}, "dipole_e_Å": -0.42, "other_bonds_since_the_reactants": "H70–I77 formed"}, {"state": "the path's start", "is": "a minimum", "energy_eV": -0.43, "lengths_Å": {"Si46–I77": 4.43, "Si46–Si45": 2.48}, "other_bonds_since_the_reactants": "I75–I77 formed"}, {"state": "the saddle", "is": "a saddle", "energy_eV": 0.56, "lengths_Å": {"Si46–I77": 3.01, "Si46–Si45": 2.8}, "angles_deg": {"Si45–Si46–I77": 171}, "imaginary_wavenumber_per_cm": 297, "stiff_vibrations_per_cm": [2126, 2191, 2194], "bonded_neighbours_Å": {"Si45": "Si48 2.34, Si54 2.35, Si30 2.58, Si46 2.80", "Si46": "I73 2.44, I75 2.48, I72 2.50, I77 3.01, Si45 2.80", "I77": "Si46 3.01"}, "loewdin_charges_e": {"Si45": -0.02, "Si46": 0.36, "I77": -0.25, "mean of all atoms": 0.04}, "moments_muB": {"cell": 0.55, "I77": 0.34}, "gap_eV": {"r²SCAN+rVV10": 0.0, "HSE06-D3(BJ)": 0.08}, "dipole_e_Å": -0.69}, {"state": "the path's end", "is": "a minimum", "energy_eV": -2.02, "lengths_Å": {"Si46–I77": 2.44, "Si46–Si45": 5.31}, "stiff_vibrations_per_cm": [2102, 2171, 2173], "bonded_neighbours_Å": {"Si45": "Si48 2.33, Si54 2.33, Si30 2.33", "Si46": "I77 2.44, I75 2.44, I73 2.44, I72 2.44", "I77": "Si46 2.44"}, "loewdin_charges_e": {"Si45": 0.01, "Si46": 0.48, "I77": -0.04, "mean of all atoms": 0.04}, "moments_muB": {"cell": 1.0, "Si45": 0.52}, "gap_eV": {"r²SCAN+rVV10": 0.8, "HSE06-D3(BJ)": 1.13}, "dipole_e_Å": 0.02}, {"state": "the surface after the step", "is": "a minimum", "stiff_vibrations_per_cm": [2110, 2148, 2151], "bonded_neighbours_Å": {"Si45": "Si54 2.33, Si48 2.33, Si30 2.33"}, "loewdin_charges_e": {"Si45": 0.01, "mean of all atoms": 0.04}, "moments_muB": {"cell": 1.0, "Si45": 0.52}, "gap_eV": {"r²SCAN+rVV10": 0.8, "HSE06-D3(BJ)": 1.13}, "band_edges_from_the_vacuum_eV": {"r²SCAN+rVV10": {"highest_filled": -4.73, "lowest_empty": -3.93}, "HSE06-D3(BJ)": {"highest_filled": -4.92, "lowest_empty": -3.8}}, "dipole_e_Å": 0.01}, {"state": "the leaving gas", "is": "a molecule of SiI₄", "lengths_Å": {"Si46–I77": 2.44}, "bonded_neighbours_Å": {"Si46": "I75 2.44, I77 2.44, I73 2.44, I72 2.44", "I77": "Si46 2.44"}, "loewdin_charges_e": {"Si46": 0.5, "I77": -0.05, "mean of all atoms": 0.06}, "homo_lumo_gap_eV": {"r²SCAN+rVV10": 3.63, "HSE06-D3(BJ)": 4.26}}]}, "structures": {"about": "Positions in Å of the reacting groups and the atoms that hold them, with the vacuum along +z. The minima and saddles are r²SCAN+rVV10's. The slab is periodic in its plane, so two bonded atoms may be printed a cell apart.", "the path's start": "Si30 3.84 2.29 11.64; Si45 3.83 2.03 14.16; Si46 3.83 2.88 16.49; Si48 5.90 0.99 14.56; Si54 1.78 0.96 14.56; I72 3.87 0.78 17.82; I73 5.65 4.24 17.41; I75 1.85 4.06 17.46; I77 2.72 4.25 20.56", "the saddle": "Si30 3.84 2.27 11.71; Si45 3.85 2.08 14.28; Si46 3.84 2.66 17.02; Si48 5.91 0.99 14.57; Si54 1.79 1.00 14.58; I72 3.85 0.20 17.46; I73 5.93 3.90 17.29; I75 1.75 3.96 17.22; I77 3.54 2.91 20.00", "the path's end": "Si30 3.84 2.23 11.43; Si45 3.84 2.14 13.76; Si46 3.81 2.87 19.03; Si48 5.78 1.12 14.54; Si54 1.90 1.12 14.54; I72 3.87 0.45 18.72; I73 5.68 3.90 17.85; I75 1.75 3.76 18.06; I77 3.93 3.40 21.40"}, "notes_on_the_results": {"doubts": ["By the path's start, I75–I77 formed too. The equation doesn't show that, and the energies include it.", "A lower electronic state turned up at the path's end, and was relaxed there. The path itself was followed in a higher one.", "In the saddle the total moment doesn't fit the number of electrons, since levels are partly filled over the k-points. That is no true spin state of one reacting site."]}, "run_times": ["r²SCAN+rVV10 relaxation, with the learned potential PET-MAD choosing the steps, 19 runs (72 to 77 atoms): 32 to 1,238 s each on 16 vCPUs (AMD EPYC, AMD EPYC 9755, Intel Xeon).", "r²SCAN+rVV10 single point, with a search for lower electronic states, 25 runs (72 to 77 atoms): 47 to 404 s each on 16 vCPUs (AMD EPYC, AMD EPYC 9755, Intel Xeon).", "search for the lowest product with the learned potential PET-MAD and D3(BJ), 3 runs (74 to 77 atoms): 62 to 158 s each on 16 vCPUs (AMD EPYC, Intel Xeon).", "r²SCAN+rVV10 relaxation of a molecule in the DFT code, with the learned potential PET-MAD choosing the steps, 5 runs (1 to 5 atoms): 13 to 69 s each on 8 vCPUs (AMD EPYC, Intel Xeon).", "r²SCAN+rVV10 single point of a molecule in the DFT code, with a search for lower electronic states, 5 runs (1 to 5 atoms): 13 to 89 s each on 8 vCPUs (AMD EPYC, Intel Xeon).", "relaxations with the learned potential PET-MAD and D3(BJ) (76 atoms): 181 s on 8 vCPUs (AMD EPYC).", "search for the step's paths with the learned potential PET-MAD and D3(BJ), 2 runs (77 atoms): 1,780 to 2,571 s each on 16 vCPUs (AMD EPYC).", "starts for a second search with the learned potential PET-MAD and D3(BJ), 2 runs (77 atoms): 120 to 290 s each on 8 vCPUs (AMD EPYC).", "searches for saddles and their ends with a learned potential, and not DFT, 2 runs (77 atoms): 36 to 44 s each on one shared H100.", "single points on a second search's paths with the learned potential PET-MAD and D3(BJ), 2 runs (77 atoms): 37 to 60 s each on 4 vCPUs (AMD EPYC, Intel Xeon).", "r²SCAN+rVV10 search for saddles and their ends in the DFT code, with the learned potential PET-MAD choosing the steps, 2 runs (77 atoms): 793 to 2,596 s each on 16 vCPUs (AMD EPYC, Intel Xeon).", "first guesses at the step's saddles with the learned potential PET-MAD and D3(BJ) (77 atoms): 88 s on 16 vCPUs (Intel Xeon).", "relaxations with a learned potential, and not DFT (72 atoms): 3 s on one shared H100.", "checks of the proposed structures with the learned potential PET-MAD and D3(BJ) (77 atoms): 37 s on 8 vCPUs (AMD EPYC).", "rev-vdW-DF2 single point of a molecule in the DFT code, with a search for lower electronic states, 2 runs (1 to 5 atoms): 20 to 57 s each on 8 vCPUs (AMD EPYC).", "RPBE single point of a molecule in the DFT code, with a search for lower electronic states, 2 runs (1 to 5 atoms): 13 to 26 s each on 8 vCPUs (AMD EPYC).", "HSE06-D3(BJ) single point of a molecule in the DFT code, with a search for lower electronic states, 2 runs (1 to 5 atoms): 31 to 38 s each on 8 vCPUs (AMD EPYC).", "rev-vdW-DF2 single point, with a search for lower electronic states, 3 runs (72 to 77 atoms): 65 to 108 s each on 16 vCPUs (AMD EPYC 9755, Intel Xeon).", "RPBE single point, with a search for lower electronic states, 3 runs (72 to 77 atoms): 59 to 84 s each on 16 vCPUs (AMD EPYC 9755, Intel Xeon).", "HSE06-D3(BJ) single point, with a search for lower electronic states, 3 runs (72 to 77 atoms): 15 to 17 s each on one H100.", "r²SCAN+rVV10 force constants by finite differences in the DFT code, 10 runs (72 to 77 atoms): 795 to 2,508 s each on 16 vCPUs (AMD EPYC 9755, Intel Xeon 6975P-C).", "r²SCAN+rVV10 force constants by finite differences in the DFT code, 2 runs (1 to 5 atoms): 93 to 100 s each on 8 vCPUs (AMD EPYC).", "rev-vdW-DF2 single points on 3 structures in the DFT code, with a search for lower electronic states (77 atoms): 330 s on 16 vCPUs (AMD EPYC 9755).", "RPBE single points on 3 structures in the DFT code, with a search for lower electronic states (77 atoms): 257 s on 16 vCPUs (AMD EPYC 9755).", "HSE06-D3(BJ) single points on 3 structures in the DFT code, with a search for lower electronic states (77 atoms): 67 s on one H100.", "single points of a molecule or a capped cluster in HSE06-D3(BJ), ωB97M-V, r²SCAN+rVV10, in a triple-zeta basis, in the DFT code, 10 runs (1 to 39 atoms): 7 to 617 s each on 8 vCPUs (AMD EPYC, AMD EPYC 9755, Intel Xeon).", "search for open lines to the bond with the learned potential PET-MAD and D3(BJ) (77 atoms): 216 s on 16 vCPUs (Intel Xeon).", "r²SCAN+rVV10 search for a direct attack in the DFT code, with the learned potential PET-MAD choosing the steps, 4 runs (77 atoms): 1,157 to 4,102 s each on 16 vCPUs (Intel Xeon).", "rev-vdW-DF2 single points on 4 structures in the DFT code, with a search for lower electronic states (77 atoms): 485 s on 16 vCPUs (AMD EPYC 9755).", "RPBE single points on 4 structures in the DFT code, with a search for lower electronic states (77 atoms): 356 s on 16 vCPUs (Intel Xeon 6975P-C).", "HSE06-D3(BJ) single points on 4 structures in the DFT code, with a search for lower electronic states (77 atoms): 59 s on one H100."]}